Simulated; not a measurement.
{"formula": "CeOI", "space_group": "P4/nmm", "property": "electric field gradients and quadrupole couplings", "method": {"name": "r²SCAN+rVV10", "program": "dft", "known_error": "In our tests on 74 crystals, none a known magnet or with a U, 83 quadrupole couplings lay typically 10% from the measured ones, but small ones can be far off, and in four salts with nearly degenerate d orbitals Fe's Mössbauer splittings were mostly 1.6 to 3 times too large."}, "notes": ["The gradients are for atoms at rest. Vzz is the tensor's principal value of largest size. A coupling is the size of eQVzz/h, for the isotope's tabulated quadrupole moment Q (Stone, IAEA, INDC(NDS)-0833, 2021).", "Spin–orbit coupling is left out, which can move the gradients at and beside Ce and I. In our tests it moved some heavy elements' by next to nothing, and Bi's in Bi₂Se₃ by over half.", "The gradients are those of the magnetic state, whose order, uneven filling of the orbitals or slight distortion can give a site a gradient or an asymmetry that the structure's symmetry forbids. Where it makes a site's atoms differ, the largest is given. An NQR line leaves out the hyperfine field of that order, which would split it.", "The remaining notes are on the crystal's structure and ground state.", "r²SCAN leaves the 4f electron of trivalent Ce at the Fermi level, which can make an insulator a metal. A partly filled 4f shell has several states in r²SCAN, and a calculation can end in one that is up to 0.1 eV per atom above the lowest.", "Beside the open 4f shell of trivalent Ce, Eu or Yb, the gap in r²SCAN+rVV10 usually opens at the 4f levels, and was 4 to 8 times too narrow in our tests on five oxides.", "r²SCAN+rVV10 can choose the wrong magnetic order, or give one to a crystal that really has none."], "caution": "The crystal's structure or ground state is in some doubt; see the notes after the results.", "values": {"sites": {"Ce": {"Vzz_1e21_V_per_m2": null}, "O": {"Vzz_1e21_V_per_m2": -0.46, "asymmetry": 0.58, "isotope": "17O", "quadrupole_coupling_size_MHz": 0.287, "highest_NQR_line_MHz": 0.081}, "I": {"Vzz_1e21_V_per_m2": -4.15, "asymmetry": 0.5, "Vzz_axis": "along c", "isotope": "127I", "quadrupole_coupling_size_MHz": 69.1, "highest_NQR_line_MHz": 19.8}}}, "structure": {"origin_choice": 2, "cell": {"a": 4.108, "c": 9.112}, "sites": [["Ce", "2c", 0.25, 0.25, 0.1283], ["O", "2a", 0.75, 0.25, 0], ["I", "2c", 0.25, 0.25, 0.6682]], "relaxed_in": "r²SCAN+rVV10", "starting_structure": "a calculated one from the Open Quantum Materials Database"}, "ground_state": {"method": "r²SCAN+rVV10", "program": "dft", "energy_above_hull_meV_per_atom": 0, "magnetic_order": "ferromagnetic", "kind_of_order_is_decided_in_this_method": false}, "notes_on_the_results": {"notes": ["In 10²¹ V/m², Vzz comes out as +10.4 (asymmetry 0.36) at Ce. That isn't given as a value, since the f shell may be partly filled, and this calculation can't be relied on for which of its orbitals are filled.", "By Löwdin's projections, I's p orbital along the axis of Vzz holds 1.80 electrons, and the two across it 1.77 each on average. These counts move charge from anions to cations, so they compare only between sites with like neighbours, and to about 0.03 electron. In our tests an imbalance of under 0.2 electron followed the gradient poorly.", "The remaining notes are on the crystal's structure and ground state.", "The magnetic order is undecided, since no other order was obtained on this structure.", "A distortion to a lower symmetry strains the crystal by up to 0.2% and shifts atoms by up to 0.02 Å, which is averaged out in the structure that is given."]}, "run_times": {"this_property": ["r²SCAN+rVV10 single point with electric field gradients (12 atoms, 126 k-points, spin-polarised): 8.7 min on 16 vCPUs (Intel Xeon).", "r²SCAN+rVV10 single point (12 atoms, 126 k-points, spin-polarised): 8.2 min on 16 vCPUs (Intel Xeon).", "Together these used 4.5 vCPU-hours."]}}